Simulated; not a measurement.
{"formula": "Ti6RhGe2", "space_group": "P-62m", "property": "magnetic moments under pressure", "method": {"name": "r²SCAN, from cells of slightly less and more volume with the shape and atoms relaxed, at 0 K", "program": "dft", "known_error": "In our tests of r²SCAN on three strongly magnetic metals, the net moment's fall with pressure was within 12% of the measured one in two of them, but three times too small in YFe₂, and in 29 crystals whose d ln m/d ln V was 1 or more, another meta-GGA found no magnetic order in half, and typically differed by a factor of two in the rest."}, "notes": ["The remaining notes are on the crystal's structure and ground state.", "r²SCAN can give a metal moments that are too large, or that the real one lacks, and can choose the wrong order."], "values": {"log_moment_slope_with_log_volume": 3.68, "hydrostatic_bulk_modulus_GPa": 135}, "structure": {"cell": {"a": 7.235, "c": 3.227}, "sites": [["Ti", "3f", 0.4066, 0, 0], ["Ti", "3g", 0.7364, 0, 0.5], ["Rh", "1a", 0, 0, 0], ["Ge", "2d", "1/3", "2/3", 0.5]], "relaxed_in": "r²SCAN", "starting_structure": "a guess, made by putting other elements into a known structure and scaling its cell"}, "ground_state": {"method": "r²SCAN", "program": "dft", "energy_above_hull_meV_per_atom": 72, "magnetic_order": "antiferromagnetic"}, "notes_on_the_results": {"notes": ["With 2% less and more volume (steps of 0.02 in ln V), and the shape and atoms relaxed, in the same magnetic order, the pressure changes by +2.81 and −2.60 GPa, which is a bulk modulus of 135 GPa. Each 1% of volume changes a by 0.23% and c by 0.53%.", "The integral of the spin density's size, which is 0.34 μB per atom, changes by −7.47% when squeezed and by +7.23% when stretched, so d ln m/d ln V is 3.68."]}, "run_times": {"this_property": ["r²SCAN relaxation in a fixed cell, 8 runs (18 atoms, 300 k-points, spin-polarised): from 48 s (2 steps) to 3.4 min (3 steps) on 16 vCPUs, summing to 13 min."]}}